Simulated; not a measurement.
{"formula": "RbLiMnSe2", "space_group": "I-4m2", "property": "electric field gradients and quadrupole couplings", "method": {"name": "r²SCAN+rVV10", "program": "dft", "known_error": "In our tests on 74 crystals, none a known magnet or with a U, 83 quadrupole couplings lay typically 10% from the measured ones, but small ones can be far off, and in four salts with nearly degenerate d orbitals Fe's Mössbauer splittings were mostly 1.6 to 3 times too large."}, "notes": ["The gradients are for atoms at rest. Vzz is the tensor's principal value of largest size. A coupling is the size of eQVzz/h, for the isotope's tabulated quadrupole moment Q (Stone, IAEA, INDC(NDS)-0833, 2021).", "The gradients are those of the magnetic state, whose order, uneven filling of the orbitals or slight distortion can give a site a gradient or an asymmetry that the structure's symmetry forbids. Where it makes a site's atoms differ, the largest is given. An NQR line leaves out the hyperfine field of that order, which would split it.", "The remaining notes are on the crystal's structure and ground state.", "Without a U, the gap in r²SCAN+rVV10 of a compound with moments on an open d shell can be several times too narrow.", "r²SCAN+rVV10 can choose the wrong magnetic order, or give one to a crystal that really has none."], "values": {"sites": {"Rb": {"Vzz_1e21_V_per_m2": -0.63, "asymmetry": 0.01, "isotope": "87Rb", "quadrupole_coupling_size_MHz": 2.04, "highest_NQR_line_MHz": 1.02}, "Li": {"Vzz_1e21_V_per_m2": 0.0}, "Mn": {"Vzz_1e21_V_per_m2": 1.7, "asymmetry": 0.0, "Vzz_axis": "along c", "isotope": "55Mn", "quadrupole_coupling_size_MHz": 13.5, "highest_NQR_line_MHz": 4.06}, "Se": {"Vzz_1e21_V_per_m2": 6.84, "asymmetry": 0.72}}}, "structure": {"cell": {"a": 4.207, "c": 13.938}, "sites": [["Rb", "2a", 0, 0, 0], ["Li", "2c", 0, 0.5, 0.25], ["Mn", "2d", 0, 0.5, 0.75], ["Se", "4e", 0, 0, 0.3521]], "relaxed_in": "r²SCAN+rVV10", "starting_structure": "a calculated one, made by putting other elements into a structure from the Materials Project or the Crystallography Open Database and relaxing it with the learned potential PET-OMat"}, "ground_state": {"method": "r²SCAN+rVV10", "program": "dft", "energy_above_hull_meV_per_atom": 0, "magnetic_order": "antiferromagnetic"}, "notes_on_the_results": {"notes": ["By Löwdin's projections, Mn's d orbitals hold 5.43 electrons, and dxy + dx²−y² − (dxz + dyz)/2 − dz² is +0.03, with z along the axis of Vzz. These counts move charge from anions to cations, so they compare only between sites with like neighbours, and to about 0.03 electron. A positive imbalance makes Vzz more positive, but uneven p orbitals, which aren't counted, often outweigh it.", "At Li, Vzz is under 0.005 in size, and is counted as zero."]}, "run_times": {"this_property": ["r²SCAN+rVV10 single point with electric field gradients (10 atoms, 160 k-points, spin-polarised): 30 s on 16 vCPUs (Intel Xeon).", "r²SCAN+rVV10 single point (10 atoms, 160 k-points, spin-polarised): 37 s on 16 vCPUs (Intel Xeon).", "Together these used 18 vCPU-minutes."]}}